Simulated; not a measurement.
{"formula": "BaZnAlSi2", "space_group": "I-4m2", "property": "optical response and colour of a metal", "method": {"name": "r²SCAN", "program": "dft", "known_error": "In our tests on 21 metals, its reflectance near 633 nm missed the measured one by 4 percentage points in the median, but by 19 to 28 in copper, TiN and AuAl₂, and in an earlier test by 38 in VN."}, "notes": ["The spectrum is that of independent particles, without local fields or spin–orbit coupling. The free electrons' damping isn't calculated, but taken as 0.1 eV. The transitions between bands are smeared by 0.1 eV, and their lifetimes, which would smooth peaks and dips, are left out.", "A reflectance is a flat surface's at normal incidence, and the colour is that of its mirror reflection in daylight. They and ε are means over polarisations. The film is free-standing and has that mean ε, and the sunlight is AM1.5G. The sphere is far smaller than the wavelength, and a value for a range is a mean over photon energy.", "The lowest plasmon is taken as the first energy at which ε₁ rises through zero with an ε₂ under 2, or under 5 if that zero is sharp. The strongest peak of energy loss can lie far higher. Over 8 eV ε₁ often grazes zero, so the plasmon can be many eV wide, and another zero could have counted. Its energy hasn't been tested against measurement."], "values": {"unscreened_plasma_energy_of_free_electrons_eV": 4.22, "least_unscreened_plasma_energy_over_polarisations_eV": 3.38, "polarisation_of_plasmon_and_onset": "across c", "lowest_plasmon_eV": 12.87, "interband_onset_eV": null, "reflectance_percent": {"450 nm": 56, "550 nm": 55, "633 nm": 54, "650 nm": 53}, "permittivity_at_633_nm": {"ε1": 13, "ε2": 25}, "interband_ε2": {"0.5 eV": 26, "0.75 eV": 36, "1 eV": 20, "1.25 eV": 19, "1.5 eV": 15, "2 eV": 26, "3 eV": 20, "5 eV": 7.5}, "colour_CIELAB": {"L*": 79, "a*": -1, "b*": -1, "C*": 1}, "sunlight_absorbed_by_an_opaque_piece_percent": 46, "daylight_through_a_10_nm_film_percent": 17, "width_of_hyperbolic_range_eV": 0.0, "absorption_of_a_small_sphere_in_water_um2_per_um3": {"400 to 700 nm": 11, "700 to 1350 nm": 5.6}, "mean_interband_ε2_from_800_to_2500_nm": 24}, "structure": {"cell": {"a": 4.534, "c": 10.179}, "sites": [["Ba", "2a", 0, 0, 0], ["Zn", "2c", 0, 0.5, 0.25], ["Al", "2d", 0, 0.5, 0.75], ["Si", "4e", 0, 0, 0.3762]], "relaxed_in": "r²SCAN", "starting_structure": "a calculated one from the Alexandria database"}, "ground_state": {"method": "r²SCAN", "program": "dft", "energy_above_hull_meV_per_atom": 73, "magnetic_order": "none"}, "notes_on_the_results": {"notes": ["The free electrons' plasma energy is 4.22 eV (4.6 across c and 3.4 along c). The plasmon is given for light polarised across c, where the crystal conducts best. That polarisation's ε₁ first rises through zero at 1.25 eV, but with an ε₂ of 23 that is too damped to count as a plasmon. The lowest zero that is sharp, or has little loss, is the plasmon at 12.87 eV.", "Up to 8 eV, the mean ε₂ of the transitions between bands has local peaks of 40 at 0.7 eV and 26 at 2.1 eV. For light polarised across c, the ε₂ of the transitions between bands is already over 1 at 0.3 eV, the lowest energy that is looked at, so no onset is given. A clear window, in which it stays under 1 just above the plasmon, is looked for only where the plasmon lies under 5 eV.", "Between 0.5 and 5 eV, a small sphere of it in water absorbs with its most prominent peak at 1.44 eV, where its cross-section for each volume is 6.6 μm² per μm³ and ε is 3.2 + 19i for the polarisation that absorbs most. By 5 eV that cross-section has risen further, to 62. The sphere's plasmon needs ε₁ near −3.5 and a small ε₂.", "From 2.49 eV to 2.86 eV, ε₁ is negative for one polarisation and positive for another, and that is the widest of several such stretches. But to count as hyperbolic it has to be larger in size than ε₂ in both, and no such range is 0.05 eV wide. Within that stretch it comes nearest at 2.73 eV, where ε is −1.3 + 20i across c and 1.8 + 26i along c."]}, "run_times": {"this_property": ["r²SCAN single point with independent-particle optics (5 atoms, 600 k-points, 54 bands, k·p interpolation between the k-points): 44 s on 4 vCPUs (AMD EPYC)."]}}